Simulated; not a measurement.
{"series": "A molecule breaks one of a surface atom's bonds (the etchant: HF; the proton's relay: none; the surface: Si(100)-(2×1), with one F on each dimer atom; the site: 1; the atom's end groups: F; the atom's bonds to the solid: 3; the O atoms in its back bonds: 2; the kind of bond: one to the solid)", "what_changes": "the bond", "about": "These values are gathered from the members' own records, and the series may have further members that aren't given here. A pair of members is compared in the methods that have both. The methods disagree on it if two put it in opposite orders, each by more than any stated margin, and it's otherwise too close to tell if one is within that margin. Signs are counted likewise. A percentage is null where the mean size is within the margin. Agreement between methods doesn't show that they're right.", "quantities": [{"quantity": "the barrier from the lowest earlier minimum on the surface to the saddle, in eV", "methods_and_checks": ["Plane-wave PAW DFT on slabs in VASP 6.6.1, with no zero-point terms. A learned potential proposed the structures, r²SCAN+rVV10 converged them, and any other method is a single point on those. Where 17 saddles from the same search were set against experiments, mostly for small molecules on silicon and metals, r²SCAN+rVV10's energy from the gas was off by 0.38 eV on average (70% of their mean size), and too low in 16. Against seven measured activation energies of eliminations from silanes, halodisilanes and germanes in the gas, r²SCAN+rVV10 with zero-point terms was off by 0.18 eV on average (8%), and missed our mark on the changes between like reactions (0.28 eV off, or about 100% of their mean size). On those molecules ωB97M-V (7%) and CCSD(T) (5%) met our marks. The highest step of one atom's removal didn't predict the measured activation energies of eight whole etches of Si and SiO₂, and missed our mark. Three of those, all by halogens or their atoms, had a stage for which no path to a stable product was found, and the other five were off by 0.8 eV on average (about 80%). These checks, and any counts of repeated searches, are from calculations in our DFT code, another code. The quickest 26 of 28 steps that were searched afresh in both codes had the same sort of outcome, though in one a search found only a part of the path. Their r²SCAN+rVV10 barriers and other energies differed by a mean 0.018 eV (under 2%), and by at most 0.05 eV but for two reaction energies (0.13 and 0.28 eV), whose searches probably found different products. The other 2 weren't compared. RPBE has no dispersion term, so can put a state that dispersion binds, as it does a large adsorbed molecule, far too high. The methods' agreement is therefore also counted without it. A value “on a cluster” is a hybrid's on the slab, corrected to the named method on a cluster that is cut from it, and so isn't independent of that hybrid's."], "members": [{"member": "to *O (a back bond)", "r²SCAN+rVV10": 0.83, "CCSD(T) on a cluster": 1.02, "HSE06-D3(BJ)": 0.91, "rev-vdW-DF2": 0.74, "RPBE": 0.85, "ωB97M-V on a cluster": 0.9}, {"member": "to *SiF (a dimer bond)", "r²SCAN+rVV10": 1.59, "CCSD(T) on a cluster": 1.96, "HSE06-D3(BJ)": 1.76, "rev-vdW-DF2": 1.5, "RPBE": 1.61, "ωB97M-V on a cluster": 1.82}], "agreement": {"margin": 0.03, "all methods but CCSD(T) on a cluster and RPBE and ωB97M-V on a cluster": {"on_each_member's_sign": {"agree": 2, "disagree": 0}, "on_each_pair's_order": {"agree": 1, "disagree": 0}}, "all methods": {"on_each_member's_sign": {"agree": 2, "disagree": 0}, "on_each_pair's_order": {"agree": 1, "disagree": 0}}, "HSE06-D3(BJ) against r²SCAN+rVV10": {"on_each_member's_sign": {"agree": 2, "disagree": 0}, "on_each_pair's_order": {"agree": 1, "disagree": 0}, "mean_difference": 0.125, "mean_absolute_difference_as_percent_of_the_mean_size": 10.3, "mean_absolute_difference_in_changes_between_members_as_percent_of_their_mean_size": 11.8}, "rev-vdW-DF2 against r²SCAN+rVV10": {"on_each_member's_sign": {"agree": 2, "disagree": 0}, "on_each_pair's_order": {"agree": 1, "disagree": 0}, "mean_difference": -0.09, "mean_absolute_difference_as_percent_of_the_mean_size": 7.4, "mean_absolute_difference_in_changes_between_members_as_percent_of_their_mean_size": 0.0}, "CCSD(T) on a cluster against r²SCAN+rVV10": {"on_each_member's_sign": {"agree": 2, "disagree": 0}, "on_each_pair's_order": {"agree": 1, "disagree": 0}, "mean_difference": 0.28, "mean_absolute_difference_as_percent_of_the_mean_size": 23.1, "mean_absolute_difference_in_changes_between_members_as_percent_of_their_mean_size": 23.7}, "RPBE against r²SCAN+rVV10": {"on_each_member's_sign": {"agree": 2, "disagree": 0}, "on_each_pair's_order": {"agree": 1, "disagree": 0}, "mean_difference": 0.02, "mean_absolute_difference_as_percent_of_the_mean_size": 1.7, "mean_absolute_difference_in_changes_between_members_as_percent_of_their_mean_size": 0.0}, "ωB97M-V on a cluster against r²SCAN+rVV10": {"on_each_member's_sign": {"agree": 2, "disagree": 0}, "on_each_pair's_order": {"agree": 1, "disagree": 0}, "mean_difference": 0.15, "mean_absolute_difference_as_percent_of_the_mean_size": 12.4, "mean_absolute_difference_in_changes_between_members_as_percent_of_their_mean_size": 21.1}}}, {"quantity": "the largest rise on the whole way from the reactants to the products, any desorption included, in eV", "methods_and_checks": ["Plane-wave PAW DFT on slabs in VASP 6.6.1, with no zero-point terms. A learned potential proposed the structures, r²SCAN+rVV10 converged them, and any other method is a single point on those. Where 17 saddles from the same search were set against experiments, mostly for small molecules on silicon and metals, r²SCAN+rVV10's energy from the gas was off by 0.38 eV on average (70% of their mean size), and too low in 16. Against seven measured activation energies of eliminations from silanes, halodisilanes and germanes in the gas, r²SCAN+rVV10 with zero-point terms was off by 0.18 eV on average (8%), and missed our mark on the changes between like reactions (0.28 eV off, or about 100% of their mean size). On those molecules ωB97M-V (7%) and CCSD(T) (5%) met our marks. The highest step of one atom's removal didn't predict the measured activation energies of eight whole etches of Si and SiO₂, and missed our mark. Three of those, all by halogens or their atoms, had a stage for which no path to a stable product was found, and the other five were off by 0.8 eV on average (about 80%). These checks, and any counts of repeated searches, are from calculations in our DFT code, another code. The quickest 26 of 28 steps that were searched afresh in both codes had the same sort of outcome, though in one a search found only a part of the path. Their r²SCAN+rVV10 barriers and other energies differed by a mean 0.018 eV (under 2%), and by at most 0.05 eV but for two reaction energies (0.13 and 0.28 eV), whose searches probably found different products. The other 2 weren't compared. RPBE has no dispersion term, so can put a state that dispersion binds, as it does a large adsorbed molecule, far too high. The methods' agreement is therefore also counted without it. A value “on a cluster” is a hybrid's on the slab, corrected to the named method on a cluster that is cut from it, and so isn't independent of that hybrid's."], "members": [{"member": "to *O (a back bond)", "r²SCAN+rVV10": 0.83, "CCSD(T) on a cluster": 1.02, "HSE06-D3(BJ)": 0.91, "rev-vdW-DF2": 0.74, "RPBE": 0.93, "ωB97M-V on a cluster": 0.9}, {"member": "to *SiF (a dimer bond)", "r²SCAN+rVV10": 1.59, "CCSD(T) on a cluster": 1.96, "HSE06-D3(BJ)": 1.76, "rev-vdW-DF2": 1.5, "RPBE": 1.67, "ωB97M-V on a cluster": 1.82}], "agreement": {"margin": 0.03, "all methods but CCSD(T) on a cluster and RPBE and ωB97M-V on a cluster": {"on_each_member's_sign": {"agree": 2, "disagree": 0}, "on_each_pair's_order": {"agree": 1, "disagree": 0}}, "all methods": {"on_each_member's_sign": {"agree": 2, "disagree": 0}, "on_each_pair's_order": {"agree": 1, "disagree": 0}}, "HSE06-D3(BJ) against r²SCAN+rVV10": {"on_each_member's_sign": {"agree": 2, "disagree": 0}, "on_each_pair's_order": {"agree": 1, "disagree": 0}, "mean_difference": 0.125, "mean_absolute_difference_as_percent_of_the_mean_size": 10.3, "mean_absolute_difference_in_changes_between_members_as_percent_of_their_mean_size": 11.8}, "rev-vdW-DF2 against r²SCAN+rVV10": {"on_each_member's_sign": {"agree": 2, "disagree": 0}, "on_each_pair's_order": {"agree": 1, "disagree": 0}, "mean_difference": -0.09, "mean_absolute_difference_as_percent_of_the_mean_size": 7.4, "mean_absolute_difference_in_changes_between_members_as_percent_of_their_mean_size": 0.0}, "CCSD(T) on a cluster against r²SCAN+rVV10": {"on_each_member's_sign": {"agree": 2, "disagree": 0}, "on_each_pair's_order": {"agree": 1, "disagree": 0}, "mean_difference": 0.28, "mean_absolute_difference_as_percent_of_the_mean_size": 23.1, "mean_absolute_difference_in_changes_between_members_as_percent_of_their_mean_size": 23.7}, "RPBE against r²SCAN+rVV10": {"on_each_member's_sign": {"agree": 2, "disagree": 0}, "on_each_pair's_order": {"agree": 1, "disagree": 0}, "mean_difference": 0.09, "mean_absolute_difference_as_percent_of_the_mean_size": 7.4, "mean_absolute_difference_in_changes_between_members_as_percent_of_their_mean_size": 2.6}, "ωB97M-V on a cluster against r²SCAN+rVV10": {"on_each_member's_sign": {"agree": 2, "disagree": 0}, "on_each_pair's_order": {"agree": 1, "disagree": 0}, "mean_difference": 0.15, "mean_absolute_difference_as_percent_of_the_mean_size": 12.4, "mean_absolute_difference_in_changes_between_members_as_percent_of_their_mean_size": 21.1}}}, {"quantity": "the saddle's energy from the gas, in eV", "methods_and_checks": ["Plane-wave PAW DFT on slabs in VASP 6.6.1, with no zero-point terms. A learned potential proposed the structures, r²SCAN+rVV10 converged them, and any other method is a single point on those. Where 17 saddles from the same search were set against experiments, mostly for small molecules on silicon and metals, r²SCAN+rVV10's energy from the gas was off by 0.38 eV on average (70% of their mean size), and too low in 16. Against seven measured activation energies of eliminations from silanes, halodisilanes and germanes in the gas, r²SCAN+rVV10 with zero-point terms was off by 0.18 eV on average (8%), and missed our mark on the changes between like reactions (0.28 eV off, or about 100% of their mean size). On those molecules ωB97M-V (7%) and CCSD(T) (5%) met our marks. The highest step of one atom's removal didn't predict the measured activation energies of eight whole etches of Si and SiO₂, and missed our mark. Three of those, all by halogens or their atoms, had a stage for which no path to a stable product was found, and the other five were off by 0.8 eV on average (about 80%). These checks, and any counts of repeated searches, are from calculations in our DFT code, another code. The quickest 26 of 28 steps that were searched afresh in both codes had the same sort of outcome, though in one a search found only a part of the path. Their r²SCAN+rVV10 barriers and other energies differed by a mean 0.018 eV (under 2%), and by at most 0.05 eV but for two reaction energies (0.13 and 0.28 eV), whose searches probably found different products. The other 2 weren't compared. RPBE has no dispersion term, so can put a state that dispersion binds, as it does a large adsorbed molecule, far too high. The methods' agreement is therefore also counted without it. A value “on a cluster” is a hybrid's on the slab, corrected to the named method on a cluster that is cut from it, and so isn't independent of that hybrid's."], "members": [{"member": "to *O (a back bond)", "r²SCAN+rVV10": 0.47, "CCSD(T) on a cluster": 0.79, "HSE06-D3(BJ)": 0.66, "rev-vdW-DF2": 0.44, "RPBE": 0.93, "ωB97M-V on a cluster": 0.64}, {"member": "to *SiF (a dimer bond)", "r²SCAN+rVV10": 1.24, "CCSD(T) on a cluster": 1.73, "HSE06-D3(BJ)": 1.53, "rev-vdW-DF2": 1.24, "RPBE": 1.67, "ωB97M-V on a cluster": 1.56}], "agreement": {"margin": 0.03, "all methods but CCSD(T) on a cluster and RPBE and ωB97M-V on a cluster": {"on_each_member's_sign": {"agree": 2, "disagree": 0}, "on_each_pair's_order": {"agree": 1, "disagree": 0}}, "all methods": {"on_each_member's_sign": {"agree": 2, "disagree": 0}, "on_each_pair's_order": {"agree": 1, "disagree": 0}}, "HSE06-D3(BJ) against r²SCAN+rVV10": {"on_each_member's_sign": {"agree": 2, "disagree": 0}, "on_each_pair's_order": {"agree": 1, "disagree": 0}, "mean_difference": 0.24, "mean_absolute_difference_as_percent_of_the_mean_size": 28.1, "mean_absolute_difference_in_changes_between_members_as_percent_of_their_mean_size": 13.0}, "rev-vdW-DF2 against r²SCAN+rVV10": {"on_each_member's_sign": {"agree": 2, "disagree": 0}, "on_each_pair's_order": {"agree": 1, "disagree": 0}, "mean_difference": -0.015, "mean_absolute_difference_as_percent_of_the_mean_size": 1.8, "mean_absolute_difference_in_changes_between_members_as_percent_of_their_mean_size": 3.9}, "CCSD(T) on a cluster against r²SCAN+rVV10": {"on_each_member's_sign": {"agree": 2, "disagree": 0}, "on_each_pair's_order": {"agree": 1, "disagree": 0}, "mean_difference": 0.405, "mean_absolute_difference_as_percent_of_the_mean_size": 47.4, "mean_absolute_difference_in_changes_between_members_as_percent_of_their_mean_size": 22.1}, "RPBE against r²SCAN+rVV10": {"on_each_member's_sign": {"agree": 2, "disagree": 0}, "on_each_pair's_order": {"agree": 1, "disagree": 0}, "mean_difference": 0.445, "mean_absolute_difference_as_percent_of_the_mean_size": 52.0, "mean_absolute_difference_in_changes_between_members_as_percent_of_their_mean_size": 3.9}, "ωB97M-V on a cluster against r²SCAN+rVV10": {"on_each_member's_sign": {"agree": 2, "disagree": 0}, "on_each_pair's_order": {"agree": 1, "disagree": 0}, "mean_difference": 0.245, "mean_absolute_difference_as_percent_of_the_mean_size": 28.7, "mean_absolute_difference_in_changes_between_members_as_percent_of_their_mean_size": 19.5}}}, {"quantity": "the adsorption energy, in eV", "methods_and_checks": ["Plane-wave PAW DFT on slabs in VASP 6.6.1, with no zero-point terms. A learned potential proposed the structures, r²SCAN+rVV10 converged them, and any other method is a single point on those. Where 17 saddles from the same search were set against experiments, mostly for small molecules on silicon and metals, r²SCAN+rVV10's energy from the gas was off by 0.38 eV on average (70% of their mean size), and too low in 16. Against seven measured activation energies of eliminations from silanes, halodisilanes and germanes in the gas, r²SCAN+rVV10 with zero-point terms was off by 0.18 eV on average (8%), and missed our mark on the changes between like reactions (0.28 eV off, or about 100% of their mean size). On those molecules ωB97M-V (7%) and CCSD(T) (5%) met our marks. The highest step of one atom's removal didn't predict the measured activation energies of eight whole etches of Si and SiO₂, and missed our mark. Three of those, all by halogens or their atoms, had a stage for which no path to a stable product was found, and the other five were off by 0.8 eV on average (about 80%). These checks, and any counts of repeated searches, are from calculations in our DFT code, another code. The quickest 26 of 28 steps that were searched afresh in both codes had the same sort of outcome, though in one a search found only a part of the path. Their r²SCAN+rVV10 barriers and other energies differed by a mean 0.018 eV (under 2%), and by at most 0.05 eV but for two reaction energies (0.13 and 0.28 eV), whose searches probably found different products. The other 2 weren't compared. RPBE has no dispersion term, so can put a state that dispersion binds, as it does a large adsorbed molecule, far too high. The methods' agreement is therefore also counted without it. A value “on a cluster” is a hybrid's on the slab, corrected to the named method on a cluster that is cut from it, and so isn't independent of that hybrid's."], "members": [{"member": "to *O (a back bond)", "r²SCAN+rVV10": -0.37, "CCSD(T) on a cluster": -0.23, "HSE06-D3(BJ)": -0.26, "rev-vdW-DF2": -0.3, "RPBE": 0.09, "ωB97M-V on a cluster": -0.26}, {"member": "to *SiF (a dimer bond)", "r²SCAN+rVV10": -0.35, "CCSD(T) on a cluster": -0.23, "HSE06-D3(BJ)": -0.22, "rev-vdW-DF2": -0.26, "RPBE": 0.06, "ωB97M-V on a cluster": -0.26}], "agreement": {"margin": 0.03, "all methods but CCSD(T) on a cluster and RPBE and ωB97M-V on a cluster": {"on_each_member's_sign": {"agree": 2, "disagree": 0}, "on_each_pair's_order": {"agree": 0, "disagree": 0, "too_close_to_tell": 1}}, "all methods": {"on_each_member's_sign": {"agree": 0, "disagree": 2}, "on_each_pair's_order": {"agree": 0, "disagree": 0, "too_close_to_tell": 1}}, "HSE06-D3(BJ) against r²SCAN+rVV10": {"on_each_member's_sign": {"agree": 2, "disagree": 0}, "on_each_pair's_order": {"agree": 0, "disagree": 0, "too_close_to_tell": 1}, "mean_difference": 0.12, "mean_absolute_difference_as_percent_of_the_mean_size": 33.3, "mean_absolute_difference_in_changes_between_members_as_percent_of_their_mean_size": null}, "rev-vdW-DF2 against r²SCAN+rVV10": {"on_each_member's_sign": {"agree": 2, "disagree": 0}, "on_each_pair's_order": {"agree": 0, "disagree": 0, "too_close_to_tell": 1}, "mean_difference": 0.08, "mean_absolute_difference_as_percent_of_the_mean_size": 22.2, "mean_absolute_difference_in_changes_between_members_as_percent_of_their_mean_size": null}, "CCSD(T) on a cluster against r²SCAN+rVV10": {"on_each_member's_sign": {"agree": 2, "disagree": 0}, "on_each_pair's_order": {"agree": 0, "disagree": 0, "too_close_to_tell": 1}, "mean_difference": 0.13, "mean_absolute_difference_as_percent_of_the_mean_size": 36.1, "mean_absolute_difference_in_changes_between_members_as_percent_of_their_mean_size": null}, "RPBE against r²SCAN+rVV10": {"on_each_member's_sign": {"agree": 0, "disagree": 2}, "on_each_pair's_order": {"agree": 0, "disagree": 0, "too_close_to_tell": 1}, "mean_difference": 0.435, "mean_absolute_difference_as_percent_of_the_mean_size": 120.8, "mean_absolute_difference_in_changes_between_members_as_percent_of_their_mean_size": null}, "ωB97M-V on a cluster against r²SCAN+rVV10": {"on_each_member's_sign": {"agree": 2, "disagree": 0}, "on_each_pair's_order": {"agree": 0, "disagree": 0, "too_close_to_tell": 1}, "mean_difference": 0.1, "mean_absolute_difference_as_percent_of_the_mean_size": 27.8, "mean_absolute_difference_in_changes_between_members_as_percent_of_their_mean_size": null}}}, {"quantity": "the reaction energy, in eV", "methods_and_checks": ["Plane-wave PAW DFT on slabs in VASP 6.6.1, with no zero-point terms. A learned potential proposed the structures, r²SCAN+rVV10 converged them, and any other method is a single point on those. Where 17 saddles from the same search were set against experiments, mostly for small molecules on silicon and metals, r²SCAN+rVV10's energy from the gas was off by 0.38 eV on average (70% of their mean size), and too low in 16. Against seven measured activation energies of eliminations from silanes, halodisilanes and germanes in the gas, r²SCAN+rVV10 with zero-point terms was off by 0.18 eV on average (8%), and missed our mark on the changes between like reactions (0.28 eV off, or about 100% of their mean size). On those molecules ωB97M-V (7%) and CCSD(T) (5%) met our marks. The highest step of one atom's removal didn't predict the measured activation energies of eight whole etches of Si and SiO₂, and missed our mark. Three of those, all by halogens or their atoms, had a stage for which no path to a stable product was found, and the other five were off by 0.8 eV on average (about 80%). These checks, and any counts of repeated searches, are from calculations in our DFT code, another code. The quickest 26 of 28 steps that were searched afresh in both codes had the same sort of outcome, though in one a search found only a part of the path. Their r²SCAN+rVV10 barriers and other energies differed by a mean 0.018 eV (under 2%), and by at most 0.05 eV but for two reaction energies (0.13 and 0.28 eV), whose searches probably found different products. The other 2 weren't compared. RPBE has no dispersion term, so can put a state that dispersion binds, as it does a large adsorbed molecule, far too high. The methods' agreement is therefore also counted without it. A value “on a cluster” is a hybrid's on the slab, corrected to the named method on a cluster that is cut from it, and so isn't independent of that hybrid's."], "members": [{"member": "to *O (a back bond)", "r²SCAN+rVV10": -0.62, "CCSD(T) on a cluster": -0.39, "HSE06-D3(BJ)": -0.41, "rev-vdW-DF2": -0.59, "RPBE": -0.22, "ωB97M-V on a cluster": -0.46}, {"member": "to *SiF (a dimer bond)", "r²SCAN+rVV10": -2.1, "CCSD(T) on a cluster": -2.08, "HSE06-D3(BJ)": -1.84, "rev-vdW-DF2": -1.88, "RPBE": -1.43, "ωB97M-V on a cluster": -2.06}], "agreement": {"margin": 0.03, "all methods but CCSD(T) on a cluster and RPBE and ωB97M-V on a cluster": {"on_each_member's_sign": {"agree": 2, "disagree": 0}, "on_each_pair's_order": {"agree": 1, "disagree": 0}}, "all methods": {"on_each_member's_sign": {"agree": 2, "disagree": 0}, "on_each_pair's_order": {"agree": 1, "disagree": 0}}, "HSE06-D3(BJ) against r²SCAN+rVV10": {"on_each_member's_sign": {"agree": 2, "disagree": 0}, "on_each_pair's_order": {"agree": 1, "disagree": 0}, "mean_difference": 0.235, "mean_absolute_difference_as_percent_of_the_mean_size": 17.3, "mean_absolute_difference_in_changes_between_members_as_percent_of_their_mean_size": 3.4}, "rev-vdW-DF2 against r²SCAN+rVV10": {"on_each_member's_sign": {"agree": 2, "disagree": 0}, "on_each_pair's_order": {"agree": 1, "disagree": 0}, "mean_difference": 0.125, "mean_absolute_difference_as_percent_of_the_mean_size": 9.2, "mean_absolute_difference_in_changes_between_members_as_percent_of_their_mean_size": 12.8}, "CCSD(T) on a cluster against r²SCAN+rVV10": {"on_each_member's_sign": {"agree": 2, "disagree": 0}, "on_each_pair's_order": {"agree": 1, "disagree": 0}, "mean_difference": 0.125, "mean_absolute_difference_as_percent_of_the_mean_size": 9.2, "mean_absolute_difference_in_changes_between_members_as_percent_of_their_mean_size": 14.2}, "RPBE against r²SCAN+rVV10": {"on_each_member's_sign": {"agree": 2, "disagree": 0}, "on_each_pair's_order": {"agree": 1, "disagree": 0}, "mean_difference": 0.535, "mean_absolute_difference_as_percent_of_the_mean_size": 39.3, "mean_absolute_difference_in_changes_between_members_as_percent_of_their_mean_size": 18.2}, "ωB97M-V on a cluster against r²SCAN+rVV10": {"on_each_member's_sign": {"agree": 2, "disagree": 0}, "on_each_pair's_order": {"agree": 1, "disagree": 0}, "mean_difference": 0.1, "mean_absolute_difference_as_percent_of_the_mean_size": 7.4, "mean_absolute_difference_in_changes_between_members_as_percent_of_their_mean_size": 8.1}}}]}